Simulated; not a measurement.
{"formula": "CeEuO2Br2", "space_group": "P4mm", "property": "magnetic ground state among collinear orders", "method": {"name": "r²SCAN+rVV10", "program": "dft", "known_error": "On compounds of Ce, Yb and the actinides in our tests, it told rightly whether a magnet has a net moment or is an antiferromagnet in 29 of 41, and gave moments to 30 of 43 that have no magnetic order. Its competing phases and elements may have used any of our builds. Put on one zero, their energies agreed within 0.13 meV per atom in nine of ten, but about one magnetic run in fifty ended in another state."}, "notes": ["The moments are spins alone, and a site's is that within a sphere whose radius is about 0.4 of its atom's shortest bond.", "r²SCAN leaves the 4f electron of trivalent Ce at the Fermi level, which can make an insulator a metal. A partly filled 4f shell has several states in r²SCAN, and a calculation can end in one that is up to 0.1 eV per atom above the lowest. r²SCAN can make the volume of a compound of divalent Eu 5% too small. It also binds trivalent Eu too weakly, by about 0.6 eV for each Eu atom beyond its usual error, in our test against measurement.", "r²SCAN+rVV10 can give a metal moments that are too large, or that the real one lacks, and can choose the wrong order.", "The moment on Ce is the spin alone, without the orbital moment, which opposes the spin and is usually larger."], "caution": "Some of these results are doubtful; see the notes after them.", "structure": {"cell": {"a": 3.999, "c": 7.637}, "sites": [["Ce", "1a", 0, 0, 0], ["Eu", "1b", 0.5, 0.5, 0.3096], ["O", "2c", 0.5, 0, 0.1377], ["Br", "1a", 0, 0, 0.494], ["Br", "1b", 0.5, 0.5, 0.7885]], "relaxed_in": "r²SCAN+rVV10", "starting_structure": "a calculated one, made by putting other elements into a structure from the Materials Project or the Crystallography Open Database and relaxing it with the learned potential PET-OMat"}, "values": {"magnetic_order": "antiferromagnetic", "kind_of_order_is_decided_in_this_method": true, "net_moment_μB_per_formula_unit": 0.0, "site_moments_μB": {"Ce": [0.49, -0.49], "Eu": [6.34, -6.34], "O": [0.02, -0.02]}, "list_of_orders": [{"order": "the ground state's order (spins opposed in half of the Ce–Eu pairs at 3.69 Å, half of the Ce–Ce pairs at 3.99 Å and half of the Ce–Eu pairs at 6.02 Å)", "energy_meV_per_magnetic_atom": -17.2}, {"order": "spins opposed in half of the Ce–Eu pairs at 3.69 Å, 3/4 of the Ce–Ce pairs at 3.99 Å and half of the Ce–Eu pairs at 6.02 Å", "energy_meV_per_magnetic_atom": -15.7}, {"order": "spins opposed in half of the Ce–Eu pairs at 3.69 Å, all of the Ce–Ce pairs at 3.99 Å and half of the Ce–Eu pairs at 6.02 Å", "energy_meV_per_magnetic_atom": -13.4}, {"order": "parallel spins", "energy_meV_per_magnetic_atom": 0}, {"order": "spins opposed in all of the Ce–Eu pairs at 3.69 Å, none of the Ce–Ce pairs at 3.99 Å and none of the Ce–Eu pairs at 6.02 Å", "energy_meV_per_magnetic_atom": 4.6}]}, "ground_state": {"method": "r²SCAN+rVV10", "program": "dft", "energy_above_hull_meV_per_atom": 0}, "notes_on_the_results": {"notes": ["By their coarse meshes of k-points, the list's energies can be several meV off.", "The crystal's strongest bonds, judged by their lengths, formed layers before its relaxation, and now form a three-dimensional network.", "Its Eu has a moment of about 6 μB, which marks it as trivalent, or nearly so. The real trivalent ion has no moment in its ground state, since its orbital moment, which is left out here, cancels its spin. r²SCAN+rVV10 also puts its one empty majority-spin 4f level at or just above the Fermi level, which closes any real gap or makes it far too narrow.", "Spins are opposed in half of the Eu–Eu pairs at 4.00 Å and in all at 5.66 Å. The spins form alternating (100) layers, 4.0 Å apart.", "This is the lowest state found from 17 collinear starts. The list's distances and energies, per Eu, are from rougher runs with fewer k-points, on the structure relaxed from parallel spins. With the two compared states relaxed and with the full k-points, this state lies 19.9 meV per Eu below parallel spins. The list leaves out further states, from +2.4 up.", "r²SCAN puts europium's filled 4f states too high, which often closes a gap. In that functional the crystal's electrons nearly fill whole bands, so the real one may well be a semiconductor."]}}